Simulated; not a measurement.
{"formula": "Ag3TeS", "space_group": "P-1", "property": "Seebeck coefficient against doping and temperature", "of": {"carriers": "holes"}, "method": {"name": "Boltzmann equation at a constant relaxation time, on r²SCAN's bands with spin–orbit coupling", "program": "The DFT code and BoltzTraP2 26.3.1", "known_error": "In our tests on six undoped semimetals at 300 K, it had the wrong sign in four, and missed the measured coefficients by 9 to 177 μV/K. In later tests with the DFT code on ScAs and WSi₂, whose bands overlap by over 1 eV, it had the right signs, and missed their small coefficients by up to 7 μV/K. Our only test on a doped crystal whose bands overlap by over 0.1 eV in r²SCAN was Cu₃SbSe₄, which is really a semiconductor, and there it missed measured coefficients by up to 340 μV/K."}, "notes": ["Each mass is that of one parabolic band with as many holes and the same conductivity or Seebeck coefficient. Those are of the holes alone, and count the undoped crystal's own among them. The Seebeck mass is null where no such band was found.", "While one sign of carrier conducts, the coefficient depends on how the relaxation time changes with energy, and not on its length. The second set of values has scattering in proportion to the density of states, which in doped crystals missed measurements by more, nearly always falling short, and sometimes had the wrong sign. Among undoped semimetals it had the measured sign in CoSi, NbP, NbAs, TaAs and ScAs, but on r²SCAN's bands not in Fe₂VAl.", "Doping only moves the Fermi level in the static crystal's bands, which is crude at 10²¹ per cm³. Phonon drag and polarons are left out, and whether the crystal can be so doped or so heated isn't calculated."], "caution": "Some of these results are doubtful; see the notes after them.", "structure": {"cell": {"a": 5.911, "b": 6.829, "c": 7.213, "alpha": 61.17, "beta": 68.93, "gamma": 67.27}, "sites": [["Ag", "2i", 0.0718, 0.2389, 0.1248], ["Ag", "2i", 0.1205, 0.1809, 0.6025], ["Ag", "2i", 0.3848, 0.8637, 0.9666], ["Te", "2i", 0.36, 0.8584, 0.4176], ["S", "2i", 0.1334, 0.5812, 0.184]], "relaxed_in": "r²SCAN", "starting_structure": "a calculated one from the Alexandria database"}, "values": {"seebeck_coefficient_microvolt_per_K": null}, "ground_state": {"method": "r²SCAN", "program": "dft", "energy_above_hull_meV_per_atom": 59, "magnetic_order": "none"}, "notes_on_the_results": {"notes": ["The interpolation misses further points by about 14 meV, which is more than our check allows. So the figures are only a guide, and aren't counted as this crystal's values.", "The undoped crystal's own electrons and holes change the coefficient by 10 μV/K or more up to 10²¹ per cm³ at 300 K, up to 10²¹ at 600 K and up to 10²¹ at 900 K, and the second set's often at heavier doping and lower temperature too. Those values, of which some even have their sign reversed, hang on the overlap, and on giving electrons and holes the same relaxation time. r²SCAN can close a real gap.", "The bands have an overlap of 1.16 eV, against an overlap of 1.17 eV without spin–orbit coupling. A narrow gap or an overlap can change much with the method, and these results with it.", "Within 0.3 eV of their top, the valence bands have maxima at a point near k = (0.54, 0.47, 0.22) (2 valleys). Here k is in the reciprocal axes of the conventional cell. Valleys with a barrier of under 15 meV between them count as one.", "BoltzTraP2 interpolated the bands from 650 k-points that symmetry leaves distinct, and misses further points in and around the overlap by about 14 meV.", "If the real crystal has a gap, even HSE06 may leave it too narrow or closed, since the structure was relaxed without one, which can move the bonds that set it.", "The undoped values hang on the overlap, and the coefficient above all on the assumption that electrons and holes have the same relaxation time.", "The values without an axis are for grains of all orientations side by side. In so low a symmetry the axes are the conductivity's principal ones, which are found anew at each doping and temperature. It can conduct under 5% as well along the third as it does at best, so the coefficient there is of little use, and a few carriers of the other sign can set it.", "No doping that was calculated gives the coefficient the carriers' own sign, so they have no power factor."]}, "run_times": {"this_property": ["r²SCAN+SOC single point with band energies, 5 runs (10 atoms, 252 k-points): from 71 s (bands at 155 k-points) to 2.2 min (bands at 137 k-points) on 16 vCPUs (Intel Xeon), summing to 8.4 min.", "BoltzTraP2, band interpolation and Boltzmann transport (10 atoms, 9 bands, 650 irreducible k-points): 10 s on 4 vCPUs (AMD EPYC).", "BoltzTraP2, band interpolation and search for valleys (10 atoms, 9 bands, 650 irreducible k-points): 7 s on 4 vCPUs (AMD EPYC).", "Together these used 2.3 vCPU-hours."]}}